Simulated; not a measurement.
{"formula": "C8H6Br2CdN4", "space_group": "Cmcm", "property": "refractive index and optical absorption", "method": {"name": "r²SCAN+rVV10 by independent particles, moved to HSE06's gap, without excitons, local fields, phonons or spin–orbit coupling", "program": "dft", "known_error": "In our tests on 54 crystals with direct gaps over 1.2 eV, it missed the refractive index measured below the gap by 3% on average, while Abbe numbers were about a quarter too high, and absorption near the edge was often only half the measured."}, "notes": ["Local fields would lower the index and the absorption most for light polarised perpendicular to its layers. In our tests on four layered semiconductors, that index less the one within the layers was 0.2 to 0.6 too high, so a large birefringence may be half the real one, and a small one many times too small or of the wrong sign.", "The onsets share the error of HSE06's gap. In our tests on 150 semiconductors to which it gave 1 to 4 eV, HSE06 missed the measured gap by 0.3 eV on average, and was up to about 1 eV too narrow in ionic ones.", "Coordinates of k are in the reciprocal axes of the conventional cell.", "The remaining notes are on the crystal's structure and ground state.", "The gap in r²SCAN+rVV10 is typically 20 to 30% too narrow, by our tests."], "structure": {"cell": {"a": 11.702, "b": 11.861, "c": 7.804}, "sites": [["Cd", "4c", 0, 0.0101, 0.25], ["C", "8g", 0.0629, 0.4904, 0.25], ["C", "8g", 0.1264, 0.3916, 0.25], ["C", "8g", 0.1266, 0.5909, 0.25], ["C", "8g", 0.2446, 0.4008, 0.25], ["N", "8g", 0.2017, 0.9996, 0.25], ["N", "8g", 0.2398, 0.5955, 0.25], ["H", "8g", 0.0855, 0.6727, 0.25], ["H", "8g", 0.0886, 0.3084, 0.25], ["H", "8g", 0.2014, 0.8269, 0.25], ["Br", "8f", 0, 0.1651, 0.5079]], "relaxed_in": "r²SCAN+rVV10", "starting_structure": "a measured one from the Crystallography Open Database"}, "values": {"refractive_index_at_long_wavelengths": 1.88, "electronic_permittivity": 3.53, "refractive_index_at_589_nm": 1.95, "refractive_index_at_589_nm_by_polarisation": {"along a": 2.1, "along b": 2.02, "along c": 1.7}, "birefringence_at_long_wavelengths": 0.342, "birefringence_at_589_nm": 0.403, "abbe_number": 15, "onset_of_direct_absorption_at_1_per_μm_eV": 3.15, "onset_above_band_gap_eV": 0.36, "onset_of_direct_absorption_at_10_per_μm_eV": 4.34, "direct_absorption_at_589_nm_per_μm": 0, "efficiency_of_an_ideal_solar_cell_0.5_μm_thick_by_direct_absorption_percent": 3.5}, "ground_state": {"method": "r²SCAN+rVV10", "program": "dft", "energy_above_hull_meV_per_atom": 310, "magnetic_order": "none"}, "notes_on_the_results": {"notes": ["Every transition is moved up by 0.79 eV, which makes the least direct gap 2.79 eV, as in HSE06. That is also its band gap.", "The transition across r²SCAN+rVV10's least direct gap, at the zone-boundary point k = (0, 1, 0), is forbidden or nearly so: its Kane energy 2|p|²/m is under 0.01 eV. The first transition at that point whose mean Kane energy is 1 eV or more lies 1.94 eV higher.", "Direct absorption that is under 1 per μm, but can still matter in a thick piece, begins at the least direct gap of 2.79 eV.", "Some polarisation reaches 1 per μm at 3.06 eV, and at 3.33 eV all of them do, a spread of 0.27 eV. By axis, it is first reached at 3.33 eV along a, 3.14 eV along b and 3.06 eV along c. In between, the strongest absorption falls back to 1.2 per μm, at 3.14 eV.", "Up to 10 eV, the mean ε₂, smoothed, has 7 peaks, of which the lowest in energy and the most prominent are 0.72 at 3.3 eV, 5.6 at 4.7 eV, 4.9 at 6.5 eV and 3.5 at 7.9 eV.", "Sunlight (AM1.5G) offers 3.2 mA/cm² above the band gap of 2.79 eV, of which a film 500 nm thick on a mirror, with no reflection at its front, absorbs 1.5. With only the radiative loss of a perfect absorber with that gap, a film's efficiency would be 3.5%."]}, "run_times": {"this_property": ["HSE06 single point with band energies (42 atoms, 3×3×3 k-mesh, bands at 5 k-points): 42 s on 16 vCPUs (AMD EPYC).", "r²SCAN+rVV10 single point with independent-particle optics, 2 runs (42 atoms, 32 k-points): 20 s (1 k-point for the optics, 58 empty bands) and 2.5 min (119 empty bands) on 16 vCPUs (AMD EPYC).", "Together these used 56 vCPU-minutes."]}}